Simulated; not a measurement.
{"fragment": "CH2", "formula": "CH2", "covered_by": "(Cp)*, 4 in the cell, or 2.3 a nm²", "abbreviations": {"Cp": "cyclopentadienyl, C5H5"}, "face": "Mo(110)", "about": "Part of a network of reactions for the thermal atomic layer deposition of Mo on itself. The slab was cut from the crystal at rev-vdW-DF2's lattice (a = 3.149 Å), and is 6.7 Å thick, with its lowest 50% of atoms held. In rev-vdW-DF2's tests of this slab with Cl, CO and an adatom, a finer k-mesh than the energies' moved an energy of adsorption by up to 0.03 eV (1.5%), a wider cell (where the site was the same) by 0.02 eV (0.8%), and more held layers by 0.02 eV (0.9%), where the percentages are of those energies' mean size. ", "method": "Plane-wave PAW DFT in our DFT code. rev-vdW-DF2 made the structures and vibrations, from starts that learned potentials proposed, and r²SCAN+rVV10, optB88-vdW and RPBE are single points on those structures. optB88-vdW is close kin to rev-vdW-DF2, so their agreement shows little. RPBE has no dispersion, so it binds large fragments too weakly, to the slab and to each other. A star marks what is adsorbed. Energies are electronic, with no zero-point energy unless they say so. PET-MAD ran with D3 dispersion. The slab is Mo100, with its lowest 50 atoms held, in a cell of 1.75 nm² by 22.5 Å, with a dipole correction. Its k-mesh is 2×2 shifted for structures and 3×3 for energies, which are extrapolated from a Gaussian smearing of 0.2 eV. Each energy had a search for lower electronic states. rev-vdW-DF2's also tested for a magnet, and the other methods have spin only where it found one. In a bond or a structure the slab's atoms are marked (s) and the layer's (l), and z is from the slab's highest atom under the layer alone. Atoms count as bonded within 1.22 times the sum of their covalent radii plus 0.1 Å, and hollows of different stacking aren't told apart. Wavenumbers are with the slab held still, so by the reduced mass the stretch of a bond to one of its atoms is too low, by up to about half where that atom is much the lighter. The layer is held still too, so the stretch of a heavy atom's bond to one of its light atoms can be several times too low. The layer's copies are spectators, and whatever the equation names is added to them. Every structure has that same count, which stay whole on the slab but are arranged anew, and its energy is taken against the layer alone, as its own search arranged it, which needn't be the lowest way. What is added can squeeze the spectators into the rest of a small cell, which can cost more than on a wide face at this coverage. Only a metal atom that is added, bare or in a complex, may bond to spectators, and not if one of its ligands is their like. Any other bond to one counts as another species, and so as another step. Whether such a layer would form, or last at a process's temperature, isn't tested here.", "the_layer_alone_in_rev-vdW-DF2": {"copies_by_their_bonds": {"C to 1 Mo; C to 2 Mo (×4)": 4}}, "known_errors": ["Against 9 binding energies of H, O and small molecules on Ru, Rh and Ir, derived from measurements, the mean absolute error was 0.33 eV (29% of the mean size) in rev-vdW-DF2, 0.49 (43%) in r²SCAN+rVV10, 0.33 (29%) in optB88-vdW and 0.29 (25%) in RPBE. In rev-vdW-DF2, all of them were too strong. RPBE's error is mostly that of NH₃ and two alkanes, which it binds too weakly or not at all. In rev-vdW-DF2, 7 differences between them of over 0.2 eV (0.61 on average) were 25% off, and 100% had the right sign. So rev-vdW-DF2 missed our pass mark (0.2 eV and 25%, with differences under 50% off and 85% right in sign). Trends between faces are barely tested. No measured case had a halogen, a precursor or a large ligand, or was on Mo or a compound.", "That check is of clean faces. Among spectators only two values were checked, water's binding among O on Ru and CO's barrier to burning among O on Rh (with 0.44 of a layer, against the measured 0.5), and the mean absolute error was 0.18 eV (20% of the mean size) in rev-vdW-DF2, 0.33 (37%) in r²SCAN+rVV10, 0.18 (21%) in optB88-vdW and 0.27 (30%) in RPBE. These are too few for a pass.", "A lower arrangement may exist. A fragment that is no step's reactant has seldom had such a start.", "Of 161 random states and tops on covered faces, a search twice as long from another seed found one lower by over 0.1 eV for 29 (18%), by 1.12 eV at most, and only a higher one for 25. It found one for 1 of the 2 that had none.", "In 14 random cases with no spin in the narrower cells, VASP's r²SCAN+rVV10 gave the saddles' heights over their two ends within 0.008 eV of this program's on average (1.0% of their mean size), and 0.04 eV at worst."], "search": "The learned potential PET-MAD relaxed 73 starts, and then 32 changes to the lowest. Some were set aside, as a spectator broke up (11 starts); it bonded to a spectator (1 start). Another learned potential relaxed the lowest again. DFT relaxed 4 of the proposed structures.", "reaction": "CH4(g) → CH2* + H2(g)", "its_energy_eV": {"covered": {"rev-vdW-DF2": 0.24, "r²SCAN+rVV10": 0.2, "optB88-vdW": 0.25, "RPBE": 0.9, "range": "0.70 eV, 176% of their mean size (0.05 eV without RPBE)", "signs": "agree"}, "clean": {"rev-vdW-DF2": 0.24, "r²SCAN+rVV10": 0.19, "optB88-vdW": 0.3, "RPBE": 0.71}}, "rise_from_the_clean_face_eV": {"rev-vdW-DF2": -0.01, "r²SCAN+rVV10": 0.01, "optB88-vdW": -0.05, "RPBE": 0.19, "range": "0.24 eV, of values near zero (0.06 eV without RPBE)", "signs": "differ, but only by RPBE's"}, "in_rev-vdW-DF2": {"bonded": "C to 3 Mo; H to 1 Mo", "bonded_on_the_clean_face": "C to 3 Mo; H to 1 Mo", "bonds_to_the_slab_Å": {"C1–Mo(s)": [2.18, 2.23, 2.28], "H3–Mo(s)": [1.98]}, "own_bonds_Å": {"C1–H2": 1.11, "C1–H3": 1.17}, "bader_charge_e": -0.83, "bader_charges_e": {"C1": -0.8, "H2": 0.03, "H3": -0.06}, "work_function_eV": {"the_layer_alone": 3.47, "with_it": 3.53}, "wavenumbers_cm-1": "211 309 360 472 604 635 1456 2286 2905", "to_the_nearest_spectators_Å": ["H3–H(l) 2.69", "H2–H(l) 2.87", "C1–C(l) 3.12"], "structure_Å": "C1 0.00 0.00 1.39; H2 0.20 0.47 2.37; H3 -0.13 -1.10 1.74; Mo(s) -0.60 -1.52 -0.14; Mo(s) -1.53 1.04 0.06; Mo(s) 1.21 1.03 -0.10; H(l) 0.81 -3.42 2.73; H(l) 2.39 2.32 2.50; C(l) -2.89 0.97 2.07"}, "notes": ["Some of the clean face's values are from a cell of another width."], "run_times": ["a search for a fragment's layers with the learned potential PET-MAD (190 atoms): 2,971 s on 16 vCPUs (AMD EPYC).", "anneals by molecular dynamics, and relaxations with a learned potential, and not DFT (140 atoms): 164 s on one shared H100.", "relaxations with a learned potential, and not DFT, 2 runs (140 to 143 atoms): 1 to 2 s each on one shared H100.", "rev-vdW-DF2 relaxation of a slab in our DFT code, 8 runs (140 to 143 atoms): 162 to 690 s each on 16 vCPUs (AMD EPYC, Intel Xeon).", "rev-vdW-DF2 single point on a slab in our DFT code, with a search for lower electronic states, 4 runs (140 to 143 atoms): 57 to 584 s each on 16 vCPUs (AMD EPYC, Intel Xeon).", "a search for a fragment's poses with the learned potential PET-MAD (103 atoms): 98 s on 16 vCPUs (Intel Xeon).", "a search for a fragment's poses among spectators with the learned potential PET-MAD (143 atoms): 332 s on 16 vCPUs (Intel Xeon).", "r²SCAN+rVV10 single point on a slab in our DFT code, with a search for lower electronic states, 2 runs (140 to 143 atoms): 267 to 674 s each on 16 vCPUs (AMD EPYC, Intel Xeon).", "optB88-vdW single point on a slab in our DFT code, with a search for lower electronic states, 2 runs (140 to 143 atoms): 136 to 139 s each on 16 vCPUs (AMD EPYC).", "RPBE single point on a slab in our DFT code, with a search for lower electronic states, 2 runs (140 to 143 atoms): 93 to 99 s each on 16 vCPUs (AMD EPYC).", "rev-vdW-DF2 force constants of an adsorbate by finite differences in our DFT code (143 atoms): 541 s on 16 vCPUs (AMD EPYC)."]}